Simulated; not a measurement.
{"formula": "RbC3O3", "space_group": "C2/m", "property": "Bader charges", "method": {"name": "r²SCAN, with Bader's analysis of the density", "program": "our DFT code", "known_error": "In our tests on over 100 crystals, our DFT code's and VASP's mean charges of an element differed by 0.01 e in the median, and by about 0.3 e at most, in perchlorates, where our DFT code's match a calculation with all the electrons."}, "notes": ["A Bader charge is not an oxidation state: in a salt it's usually smaller, and in an alloy it also counts how the atoms share the space.", "Our own script averages the atoms' charges, and gives any maximum of the density on a bond between two like atoms of a non-metal or metalloid to those atoms.", "The remaining notes are on the crystal's structure and ground state.", "The gap in r²SCAN is typically 20 to 30% too narrow, by our tests."], "structure": {"cell": {"a": 12.476, "b": 8.4, "c": 3.765, "beta": 97.91}, "sites": [["Rb", "4i", 0.1621, 0, 0.5859], ["C", "4g", 0, 0.3232, 0], ["C", "8j", 0.0891, 0.4119, 0.8689], ["O", "4g", 0, 0.1754, 0], ["O", "8j", 0.1643, 0.3395, 0.7573]], "relaxed_in": "r²SCAN", "starting_structure": "a measured one from the Crystallography Open Database"}, "values": {"mean_charges_e": {"Rb": 0.9, "C": 0.89, "O": -1.19}, "mean_basin_volumes_Å3": {"Rb": 25.8, "C": 7.1, "O": 16.9}}, "ground_state": {"method": "r²SCAN", "program": "our DFT code", "energy_above_hull_meV_per_atom": 264, "magnetic_order": "none"}, "run_times": {"this_property": ["Our DFT code, r²SCAN single point with Bader charges (14 atoms, 210 k-points): 20 s on 4 vCPUs (AMD EPYC)."]}}